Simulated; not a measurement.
{"formula": "Mn2SiSe4", "space_group": "Pnma", "property": "band gap and magnetic moments under pressure", "method": {"name": "r²SCAN, from cells of slightly less and more volume with the shape and atoms relaxed, at 0 K", "program": "dft", "known_error": "In our tests of r²SCAN on nine mostly stiff crystals without moments, the gap's dE/d ln V was on average 1.0 eV from the measured one and its dE/dP 7 meV per GPa, though a soft crystal's error per GPa can be many times that, and those tests say nothing of a magnet's slopes."}, "notes": ["The remaining notes are on the crystal's structure and ground state.", "r²SCAN can choose the wrong magnetic order, or give one to a crystal that really has none."], "caution": "The crystal's structure or ground state is in some doubt; see the notes after the results.", "values": {"gap_slope_with_pressure_meV_per_GPa": -53.8, "gap_slope_with_log_volume_eV": 2.76, "least_direct_gap_slope_with_log_volume_eV": 2.76, "log_moment_slope_with_log_volume": 0.16, "hydrostatic_bulk_modulus_GPa": 51.4}, "structure": {"cell": {"a": 13.281, "b": 7.755, "c": 6.238}, "sites": [["Mn", "4a", 0, 0, 0], ["Mn", "4c", 0.2313, 0.25, 0.4926], ["Si", "4c", 0.4114, 0.25, 0.9058], ["Se", "4c", 0.0696, 0.25, 0.7421], ["Se", "4c", 0.4077, 0.25, 0.2673], ["Se", "8d", 0.1679, 0.5191, 0.2493]], "relaxed_in": "r²SCAN", "starting_structure": "a calculated one from the Materials Project"}, "ground_state": {"method": "r²SCAN", "program": "dft", "energy_above_hull_meV_per_atom": 7, "band_gap_eV": 1.09, "magnetic_order": "antiferromagnetic"}, "notes_on_the_results": {"notes": ["With 2% less and more volume (steps of 0.02 in ln V), and the shape and atoms relaxed, in the same magnetic order, the pressure changes by +1.07 and −0.98 GPa, which is a bulk modulus of 51.4 GPa. Each 1% of volume changes a by 0.38%, b by 0.40% and c by 0.22%.", "The r²SCAN gap changes by −58 meV when squeezed and by +53 meV when stretched, so dE/d ln V is 2.76 eV and dE/dP is −53.8 meV per GPa.", "The gap stays direct, so the least direct gap has nearly the same slope.", "The integral of the spin density's size, which is 1.37 μB per atom, changes by −0.34% when squeezed and by +0.32% when stretched, so d ln m/d ln V is 0.16.", "The remaining notes are on the crystal's structure and ground state.", "Without a U, the gap in r²SCAN of a compound with moments on an open d shell can be several times too narrow."]}, "run_times": {"this_property": ["r²SCAN relaxation in a fixed cell, 6 runs (28 atoms, 72 k-points, spin-polarised): from 60 s (1 step) to 2.3 min (5 steps) on 16 vCPUs (AMD EPYC), summing to 10 min.", "r²SCAN single point with band energies, 3 runs (28 atoms, 72 k-points, bands at 38 k-points, spin-polarised): 51 to 74 s each on 16 vCPUs (AMD EPYC), summing to 3.3 min.", "Together these used 3.6 vCPU-hours."]}}